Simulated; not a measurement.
{"formula": "FeSb2", "space_group": "Pnnm", "property": "surface energy and work function", "of": {"face": "(1 1 0)", "termination": "Sb, with Sb at 1.18 Å and 2 Fe at 1.88 Å beneath it as cut"}, "method": {"name": "r²SCAN on a slab", "program": "dft", "known_error": "In our r²SCAN tests on four faces of Fe and Ni, work functions were 0.25 to 1.0 eV too low, and Fe's mean surface energy matched measurement; other magnets' are untested."}, "notes": ["The slab was started in the crystal's magnetic order, and no other was tried at the face.", "The surface stress is rough: in our test on one face of a metal, it went from 0.8 to 1.9 N/m with the mesh and the thickness.", "The moments are sizes, for each element's outermost atoms, however deep those lie. Each is within a sphere whose radius is about 0.4 of its atom's shortest bond, so a change in that bond at the face changes the value by that alone.", "The slab is bare and stoichiometric. A learned potential (PET-OMat) chose its cut and starting positions, from which r²SCAN relaxed it. A reconstruction may have been missed, and no other thickness was tried.", "The values leave out spin–orbit coupling.", "The remaining notes are on the crystal's structure and ground state.", "r²SCAN puts the magnetic metals Cr, Fe and Co too low in energy beside many of their compounds, so one that has been made can seem unstable, most of all where that element is among its competing phases.", "r²SCAN can give a metal moments that are too large, or that the real one lacks, and can choose the wrong order."], "caution": "Some of these results are doubtful; see the notes after them.", "structure": {"cell": {"a": 5.68, "b": 6.536, "c": 3.415}, "sites": [["Fe", "2a", 0, 0, 0], ["Sb", "4g", 0.1966, 0.3583, 0]], "relaxed_in": "r²SCAN", "starting_structure": "a measured one from the Crystallography Open Database", "slab": {"atoms": 18, "thickness_A": 12.9, "surface_cell": {"a": 3.41, "b": 8.63, "gamma": 90.0}}}, "values": {"surface_energy_J_per_m2": 0.83, "work_function_eV": 4.64, "tensile_surface_stress_averaged_over_directions_N_per_m": 1.6, "outer_atoms_move_out_from_slab_middle_A": {"Sb": -0.34}, "moment_within_spheres_of_topmost_atoms_μB": {"Fe": 2.58}, "their_moment_within_spheres_in_the_crystal_μB": {"Fe": {"least": 1.41, "greatest": 2.16}}}, "ground_state": {"method": "r²SCAN", "program": "dft", "energy_above_hull_meV_per_atom": 74, "magnetic_order": "ferrimagnetic"}, "notes_on_the_results": {"notes": ["Relaxing moves Sb atoms by up to 1.2 Å, so the values are of a face that has rearranged, and may no longer end as it was cut.", "The cut breaks 6.8 Fe–Sb (2.64 Å) and 6.8 Sb–Sb (2.90 to 2.91 Å) bonds per nm², for the two new faces together.", "The remaining notes are on the crystal's structure and ground state.", "Its cell's c ends 7% longer than in the measured structure from which it began, which is beyond the usual error.", "In its magnetic order, a distortion strains the crystal by up to 0.4% and shifts atoms by up to 0.04 Å, which is averaged out in the structure that is given."]}, "run_times": {"this_property": ["The learned potential PET-OMat, first guess at the structure, which DFT may not use (6 atoms): 8 s on 4 vCPUs (AMD EPYC).", "The learned potential PET-OMat, screening and relaxations of candidate slabs, 3 runs (at most 96 atoms): from 25 s (1 face) to 4.0 min (13 faces) on 16 vCPUs (AMD EPYC), summing to 5.1 min.", "r²SCAN relaxation in a fixed cell, 3 runs (spin-polarised, cell with vacuum): from 77 s (12 atoms, 77 k-points, 6 steps) to 4.5 min (24 atoms, 36 k-points, 9 steps) on 16 vCPUs (AMD EPYC), summing to 7.5 min.", "r²SCAN single point, 6 runs (spin-polarised): from 30 s (6 atoms, 1,600 k-points) to 2.1 min (12 atoms, 160 k-points, cell with vacuum) on 16 vCPUs (AMD EPYC), summing to 7.0 min.", "Together these used 5.2 vCPU-hours.", "These runs were for 3 cuts of its faces together."]}}